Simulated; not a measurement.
{"material": "amorphous SiO₂/largely crystalline HfO₂ with an oxide layer of Pm", "family": "dipole layers between amorphous silica and largely crystalline hafnia", "design": {"dopant": "Pm", "codopant": null, "share": 50}, "added_cations_1e14_per_cm2": {"Pm": 7.26}, "method": "Learned potentials made this structure. NEP89 quenched the two films, and PET-MAD relaxed them, and then, with every mass set to 25 u, melted the middle of the stack at 5000 K, held it at 3200 K for 4.5 ps, cooled it to 1400 K in 9 ps and then to 100 K, and relaxed it. r²SCAN in our DFT code at 500 eV (PAW, Γ point, dipole correction) then relaxed it for up to 12 steps, towards 0.12 eV/Å. Atoms tagged 0 stayed where the potentials put them, and those tagged 2 moved as one body. The undoped stacks' and crystalline oxides' values were calculated beforehand in our DFT code, with the same PAW files. A threshold shift is the vacuum step of a blank, which is the same stack with a layer of HfO₂, less this stack's. The learned potential is poor for open 4f shells, so it melted La in place of Pm, and only the DFT relaxation tells the two apart. There Pm is trivalent, with its 4f electrons held in the core, so their levels are left out of the gap.", "check_against_measurements": "This method missed its check: for six elements, differences between mean shifts were 0.32 V off, where 0.25 was allowed and predicting no change gives 0.44. That supports a large change's direction, and not its size. The other quantities are unchecked. No measured shift was compared for Pm.", "limits": "There is no silicon channel, gate metal or fixed charge, and the layer was put at the interface by hand. The potentials have no explicit long-range electrostatics. PET-MAD's energies favour large dipoles more than r²SCAN's do, so it probably exaggerates differences between layers. The slab's free faces can set its gap. The melt's height is fixed by an assumed volume for each oxide, which the added thickness mostly repeats.", "note": "This is one small glass. Its step scatters from glass to glass by 0.6 to 1.2 V, depending on the layer, so only the mean of many is a prediction. A state's shares are as our DFT code divides it among the atoms, and another division would give other shares.", "caution": "Some of these results are doubtful; see the notes after them.", "zero_of_the_shifts": "The blank only adds HfO₂ to HfO₂, which should shift nothing, yet its vacuum step lies 0.26 ± 0.05 V from that of the stack with no layer, for an unknown cause. So the zero of these shifts is unsure by about that much, and those from the blank were mostly more negative than the measured ones.", "threshold_shift_of_all_cells_V": {"mean": -0.532, "standard_error": 0.08, "cells": 127, "mean_from_the_stack_with_no_layer": -0.267}, "r2SCAN": {"vacuum_step_hafnia_less_silica_eV": -2.227, "slab_gap_eV": 3.689, "highest_filled_state_shares": {"O": 0.94, "Si": 0.0, "Hf": 0.03, "Pm": 0.03}, "lowest_empty_state_shares": {"O": 0.46, "Si": 0.0, "Hf": 0.53, "Pm": 0.0}, "threshold_shift_V": 1.211, "largest_force_left_eV_per_angstrom": 0.08, "dopants": {"Pm": {"effective_coordination_number": 5.3, "oxygen_bond_angstrom": 2.377, "share_of_its_oxygens_on_Si": 0.42, "share_of_its_oxygens_on_Hf": 0.67}}, "Si_O_Si_bridges": 41, "oxygens_on_one_Si": 14, "O_O_bonds": 0}, "structure_from_the_learned_potentials": {"cell_angstrom": [10.5, 10.5, 30.0], "elements": "O Si O O O Si Si Si Si O O Si O O O O Si O O O O O O Si O Si O O O O O Si O O O O Si O O Si O O Si O Si Si O O O Si Si Si Si O Si Si O Si O O O Si Si O O O O O O O O O O Hf O O O Hf Hf Hf O O O Hf O O O O Hf Hf Hf Hf O Hf Hf O O O O O Hf Hf O O O Hf Hf Hf O O O O O O O Hf O O O O O O O Hf O O Hf Hf Hf O O Hf O O O O Hf O O O O O O Hf Pm O O Pm O Pm O Pm Pm O O O O Pm O O O Pm O Pm", "tags": "10011101111111000001100011010111011110101011100001010001110100000111000122221112212121111111212211222121222122221112111221121212211122112211221211111111111111111111", "positions_angstrom": [[2.191, 6.674, 12.488], [4.524, 10.298, 6.142], [1.972, 4.996, 6.688], [3.315, 10.486, 10.168], [1.899, 3.463, 10.593], [1.493, 2.95, 12.089], [3.104, 3.962, 7.258], [1.509, 8.132, 12.174], [5.223, 7.197, 13.622], [0.455, 8.28, 13.381], [8.896, 5.381, 14.191], [8.72, 0.285, 14.208], [2.614, 9.322, 12.465], [1.909, 1.36, 12.109], [4.598, 0.019, 7.78], [3.506, 0.895, 5.479], [0.924, 6.164, 7.154], [7.426, 4.479, 6.535], [9.435, 8.549, 8.852], [2.529, 3.931, 13.033], [4.374, 0.757, 12.454], [1.912, 10.171, 7.084], [0.801, 6.593, 8.723], [9.848, 1.529, 6.486], [8.717, 0.441, 12.57], [8.386, 5.024, 15.696], [3.828, 8.836, 5.918], [5.673, 2.934, 13.13], [4.62, 3.964, 6.591], [3.358, 1.972, 16.314], [5.392, 7.502, 12.014], [10.394, 7.511, 9.766], [3.237, 8.404, 8.437], [4.447, 2.727, 10.655], [7.382, 8.959, 11.337], [1.027, 8.361, 10.646], [3.019, 0.231, 11.752], [7.57, 10.186, 7.736], [7.384, 4.348, 11.158], [2.565, 8.672, 6.962], [6.6, 1.21, 11.299], [9.697, 3.078, 6.893], [5.272, 2.004, 11.89], [6.664, 6.97, 14.28], [6.242, 7.884, 10.682], [2.15, 1.126, 6.362], [9.974, 0.565, 7.8], [9.91, 5.659, 6.77], [6.497, 2.114, 7.122], [3.424, 3.943, 10.214], [7.138, 0.727, 6.552], [7.761, 0.079, 11.306], [8.919, 4.444, 7.241], [8.658, 4.427, 8.86], [4.135, 9.626, 9.065], [7.27, 4.934, 9.686], [5.406, 8.884, 9.741], [3.17, 5.399, 12.596], [6.092, 4.233, 8.738], [10.19, 0.309, 14.877], [2.488, 2.455, 7.258], [8.942, 10.105, 8.618], [6.124, 3.7, 7.194], [1.508, 7.546, 6.48], [8.492, 1.073, 5.707], [6.838, 6.579, 9.901], [8.69, 0.325, 10.032], [9.53, 6.811, 10.919], [3.309, 4.565, 8.724], [6.03, 0.002, 5.606], [0.724, 1.404, 5.629], [4.34, 5.777, 13.675], [3.631, 2.724, 22.703], [5.381, 3.841, 22.984], [0.134, 5.251, 22.502], [5.374, 5.212, 24.453], [1.351, 8.716, 20.731], [7.171, 2.662, 20.315], [7.032, 7.206, 20.597], [7.134, 1.258, 24.094], [7.132, 0.001, 22.512], [1.336, 3.82, 17.873], [1.88, 10.462, 24.466], [7.904, 2.329, 16.781], [7.128, 7.975, 22.695], [4.873, 9.685, 17.424], [2.687, 7.583, 17.238], [5.484, 3.663, 20.917], [10.108, 10.232, 16.878], [3.023, 1.667, 20.659], [0.578, 6.782, 20.643], [2.235, 5.594, 17.461], [3.619, 5.252, 22.503], [10.386, 10.266, 20.401], [8.885, 3.84, 22.987], [8.878, 5.214, 24.454], [1.133, 1.294, 20.18], [2.483, 4.788, 15.704], [8.886, 10.462, 24.464], [5.382, 10.462, 24.467], [5.379, 9.092, 22.994], [3.898, 4.757, 20.095], [3.628, 0.0, 22.51], [7.358, 8.053, 18.674], [0.134, 2.725, 22.705], [3.625, 6.503, 24.088], [1.882, 3.842, 22.991], [7.42, 10.086, 19.417], [0.133, 0.002, 22.506], [0.127, 7.976, 22.698], [5.385, 2.405, 24.514], [1.874, 7.655, 24.518], [5.898, 2.083, 16.854], [5.348, 6.308, 20.229], [2.447, 6.274, 20.158], [3.632, 1.255, 24.094], [8.749, 1.068, 20.107], [7.052, 4.078, 15.588], [2.156, 3.656, 20.899], [1.884, 2.404, 24.521], [5.379, 7.652, 24.516], [3.997, 5.139, 18.154], [9.904, 1.705, 17.419], [7.126, 6.505, 24.083], [10.045, 8.232, 16.405], [7.124, 5.251, 22.498], [4.431, 1.148, 17.84], [8.879, 9.093, 22.99], [0.133, 1.253, 24.094], [8.764, 3.733, 20.971], [1.544, 10.384, 16.797], [9.278, 7.326, 18.023], [7.135, 2.726, 22.7], [8.875, 7.654, 24.515], [8.704, 9.123, 20.96], [3.832, 2.667, 19.209], [1.877, 9.093, 22.991], [3.627, 7.975, 22.704], [6.122, 1.079, 19.499], [7.958, 9.397, 14.494], [1.878, 5.213, 24.464], [8.882, 2.405, 24.521], [7.808, 3.276, 18.574], [0.127, 6.506, 24.088], [8.214, 3.385, 12.963], [8.158, 6.271, 16.712], [7.99, 1.615, 14.778], [6.503, 8.633, 16.141], [0.434, 6.341, 18.602], [3.787, 8.355, 19.271], [3.472, 0.118, 19.505], [4.71, 3.63, 15.339], [10.317, 3.183, 19.344], [9.041, 6.64, 20.184], [3.835, 5.204, 11.141], [9.886, 9.286, 18.738], [0.04, 3.106, 12.693], [1.146, 2.719, 15.894], [7.847, 0.041, 17.396], [4.507, 8.303, 14.565], [5.899, 8.937, 20.654], [2.233, 8.783, 15.392], [9.402, 3.889, 16.278], [8.81, 7.419, 13.076]]}, "structure_after_r2SCAN": {"cell_angstrom": [10.5, 10.5, 30.0], "elements": "O Si O O O Si Si Si Si O O Si O O O O Si O O O O O O Si O Si O O O O O Si O O O O Si O O Si O O Si O Si Si O O O Si Si Si Si O Si Si O Si O O O Si Si O O O O O O O O O O Hf O O O Hf Hf Hf O O O Hf O O O O Hf Hf Hf Hf O Hf Hf O O O O O Hf Hf O O O Hf Hf Hf O O O O O O O Hf O O O O O O O Hf O O Hf Hf Hf O O Hf O O O O Hf O O O O O O Hf Pm O O Pm O Pm O Pm Pm O O O O Pm O O O Pm O Pm", "tags": "10011101111111000001100011010111011110101011100001010001110100000111000122221112212121111111212211222121222122221112111221121212211122112211221211111111111111111111", "positions_angstrom": [[2.296, 6.672, 12.585], [4.524, 10.298, 6.142], [1.972, 4.996, 6.688], [3.308, 10.464, 10.174], [1.911, 3.359, 10.511], [1.446, 2.876, 11.993], [3.104, 3.962, 7.258], [1.545, 8.075, 12.137], [5.329, 7.071, 13.523], [0.454, 8.198, 13.299], [9.068, 5.331, 13.872], [8.878, 0.2, 14.015], [2.639, 9.274, 12.475], [1.897, 1.301, 12.104], [4.598, 0.019, 7.78], [3.506, 0.895, 5.479], [0.924, 6.164, 7.154], [7.426, 4.479, 6.535], [9.435, 8.549, 8.852], [2.437, 3.865, 12.985], [4.378, 0.727, 12.457], [1.912, 10.171, 7.084], [0.801, 6.593, 8.723], [9.848, 1.529, 6.486], [8.871, 0.259, 12.403], [8.67, 4.958, 15.4], [3.828, 8.836, 5.918], [5.693, 2.915, 13.139], [4.62, 3.964, 6.591], [3.618, 2.014, 16.053], [5.394, 7.424, 11.931], [10.404, 7.511, 9.742], [3.237, 8.404, 8.437], [4.48, 2.693, 10.658], [7.392, 8.904, 11.295], [1.077, 8.306, 10.615], [3.026, 0.196, 11.76], [7.57, 10.186, 7.736], [7.351, 4.364, 11.147], [2.565, 8.672, 6.962], [6.636, 1.176, 11.376], [9.697, 3.078, 6.893], [5.284, 1.975, 11.911], [6.802, 6.877, 14.122], [6.248, 7.855, 10.62], [2.15, 1.126, 6.362], [9.974, 0.565, 7.8], [9.91, 5.659, 6.77], [6.497, 2.114, 7.122], [3.431, 3.888, 10.194], [7.138, 0.727, 6.552], [7.767, 0.024, 11.26], [8.919, 4.444, 7.241], [8.658, 4.427, 8.86], [4.135, 9.626, 9.065], [7.271, 4.932, 9.672], [5.416, 8.894, 9.722], [3.179, 5.31, 12.626], [6.092, 4.233, 8.738], [10.365, 0.313, 14.607], [2.488, 2.455, 7.258], [8.942, 10.105, 8.618], [6.124, 3.7, 7.194], [1.508, 7.546, 6.48], [8.492, 1.073, 5.707], [6.856, 6.578, 9.823], [8.634, 0.366, 9.974], [9.534, 6.792, 10.868], [3.309, 4.565, 8.724], [6.03, 0.002, 5.606], [0.724, 1.404, 5.629], [4.457, 5.643, 13.616], [3.975, 2.645, 22.308], [5.725, 3.762, 22.59], [0.478, 5.172, 22.108], [5.719, 5.133, 24.058], [1.706, 8.601, 20.332], [7.531, 2.595, 19.956], [7.356, 7.145, 20.186], [7.478, 1.179, 23.699], [7.476, -0.078, 22.117], [1.653, 3.758, 17.628], [2.224, 10.383, 24.071], [8.196, 2.215, 16.476], [7.473, 7.896, 22.3], [5.305, 9.595, 17.277], [3.045, 7.515, 17.062], [5.844, 3.614, 20.531], [10.532, 10.196, 16.514], [3.328, 1.584, 20.3], [0.927, 6.648, 20.273], [2.534, 5.544, 17.232], [3.964, 5.173, 22.108], [10.71, 10.166, 20.018], [9.229, 3.761, 22.592], [9.222, 5.135, 24.06], [1.425, 1.211, 19.8], [2.626, 4.85, 15.433], [9.231, 10.383, 24.069], [5.726, 10.384, 24.072], [5.723, 9.014, 22.6], [4.279, 4.65, 19.642], [3.972, -0.079, 22.116], [7.696, 7.994, 18.283], [0.478, 2.646, 22.31], [3.969, 6.424, 23.693], [2.226, 3.763, 22.596], [7.714, 10.048, 19.03], [0.477, -0.077, 22.112], [0.472, 7.897, 22.303], [5.729, 2.326, 24.119], [2.218, 7.576, 24.123], [6.177, 2.061, 16.626], [5.675, 6.245, 19.76], [2.805, 6.144, 19.672], [3.977, 1.176, 23.699], [9.086, 0.996, 19.733], [7.327, 4.023, 15.326], [2.479, 3.568, 20.522], [2.228, 2.325, 24.126], [5.723, 7.573, 24.121], [4.376, 4.918, 17.672], [10.292, 1.64, 17.101], [7.47, 6.426, 23.688], [10.573, 8.135, 16.121], [7.468, 5.172, 22.104], [4.694, 1.067, 17.495], [9.224, 9.014, 22.596], [0.478, 1.174, 23.7], [9.152, 3.663, 20.592], [1.943, 10.285, 16.317], [9.651, 7.293, 17.671], [7.48, 2.647, 22.305], [9.219, 7.576, 24.12], [9.009, 9.066, 20.574], [4.177, 2.569, 18.878], [2.221, 9.014, 22.596], [3.971, 7.896, 22.309], [6.432, 1.025, 19.232], [8.177, 9.292, 14.397], [2.222, 5.134, 24.07], [9.227, 2.326, 24.126], [8.18, 3.222, 18.236], [0.472, 6.428, 23.693], [8.227, 3.36, 12.869], [8.51, 6.247, 16.377], [8.103, 1.537, 14.497], [6.734, 8.478, 15.932], [0.728, 6.229, 18.273], [4.09, 8.319, 18.967], [3.708, 0.043, 19.142], [4.974, 3.674, 15.294], [10.63, 2.974, 18.989], [9.393, 6.619, 19.854], [3.78, 5.144, 11.145], [10.186, 9.24, 18.357], [-0.036, 3.019, 12.511], [1.442, 2.789, 15.632], [8.166, 0.038, 17.059], [4.664, 8.167, 14.512], [6.188, 8.839, 20.297], [2.387, 8.474, 15.126], [9.701, 3.8, 15.907], [8.863, 7.385, 12.93]]}, "notes_on_the_results": {"known_limit": "Where our DFT code holds a lanthanide's 4f shell in the core, it uses pslibrary's PAW files with an added f projector. That projector was set by agreement with VASP, so a repeat in VASP isn't wholly independent. "}, "run_times": ["melt and quench of 2 cells with the learned potential PET-MAD, 64 runs (164 atoms): 2,072 to 5,028 s each on 4 vCPUs (AMD EPYC, Intel Xeon).", "r²SCAN relaxation in our DFT code, 128 runs (164 atoms): 156 to 1,005 s each on 16 vCPUs (AMD EPYC, Intel Xeon).", "HSE06 single point in our DFT code, 4 runs (164 atoms): 430 to 716 s each on 16 vCPUs (AMD EPYC, Intel Xeon)."]}